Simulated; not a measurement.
{"molecule": "LaCp2(SH)", "what": "The cross section and rate for the ionisation of bis(cyclopentadienyl)(sulfanyl)lanthanum by electrons, with its polarisability, in the gas", "formula": "C10H11LaS", "ligands": {"Cp": "cyclopentadienyl", "SH": "sulfanyl"}, "about": "Each species is calculated as one molecule in vacuum, in its lowest form found. Molecules are chosen to fill series, and some have never been made.", "series": ["The ions of MCp2(SH), in the gas", "The ions of LaCp2X, in the gas", "The ions of LaCp₃₋ₙ(SH)ₙ, in the gas"], "method": {"structure": "The lowest form found of the neutral, a singlet, from starts that the learned potential OrbMol-v2 proposed. It was relaxed in ωB97X-D3(BJ), in PySCF.", "cross_section": "The binary-encounter-Bethe (BEB) model of Kim and Rudd (Phys. Rev. A 50, 3954), a formula with no fitted constant, on the binding and kinetic energies of Hartree–Fock orbitals from PySCF 2.15.1. Those are in def2-TZVP. The level with the largest share (53%) of the orbital that ωB97X-D3(BJ)'s ion lacks is moved to ωB97M-V's vertical ionisation energy, as is any that lies above that, and the others keep Hartree–Fock's energies, which are often too deep. The rates depend strongly on those levels, so they're rougher than the peak. It's the total over all the ions that a collision gives, but leaves out excitation followed by autoionisation. Orbitals of like energies are listed together. Atoms beyond Ne have that basis uncontracted, and SBKJC core potentials, after Huo and Kim (Chem. Phys. Lett. 319, 576). Ionisation from those cores is left out.", "on_G₀W₀'s_levels": "The same sum, on ωB97X-D3(BJ)'s orbitals in that basis, with their binding energies from PySCF's G₀W₀ (density-fitted, by analytic continuation), and with no level moved. Each estimates a band of the photoelectron spectrum, without spin–orbit coupling, though beyond about 20 eV a real band often breaks up into satellites. Levels that DFT puts deeper than 40 eV only keep DFT's energies, and are marked so. A level's make-up is Löwdin's, in the free atoms' orbitals.", "dipole_and_polarisability": "ωB97M-V without its VV10 term, in PySCF, with all electrons in x2c-TZVPPall and diffuse functions. The polarisability is the electronic part alone, from the dipole in small static fields."}, "checks_against_measurements": ["On 1 measured peak cross section of a transition metal's compound, BEB on Hartree–Fock's levels is off by 0.30 Å² (2.0%), but that is too few to judge. BEB on G₀W₀'s levels is off by 9.7%.", "The rates, and the cross sections away from the peak, aren't checked.", "On 23 measured first photoelectron bands of transition metals' compounds (mostly closed shells), G₀W₀ is off by a mean of 0.25 eV (2.6%) and at most 0.7 eV, which passes the limit of 5% that was set beforehand. Their deeper levels aren't checked.", "On 16 measured polarisabilities (of hydrides, halides, three metallocenes and OsO4), ωB97M-V is off by a mean of 0.31 Å³ (3.6%), which passes the limit of 6% that was set beforehand, as do its trends. It had no case like this one, so this counts as unchecked."], "vertical_ionisation_energy_eV": {"ωB97M-V": 8.49, "PBE0-D3(BJ)": 8.0, "r²SCAN-D4": 7.76, "B2GP-PLYP-D3(BJ)": 8.39}, "Hartree–Fock_orbitals_[binding_eV,kinetic_eV,electrons]": [[8.7, 28.2, 4], [8.9, 23.5, 2, "moved to the ionisation energy"], [9.1, 19.9, 2], [9.3, 27.0, 2], [9.7, 21.0, 2], [13.3, 18.2, 2], [13.7, 27.3, 2], [14.5, 36.5, 8], [14.6, 24.9, 2], [15.1, 34.2, 8], [19.3, 25.8, 4], [20.3, 35.4, 8], [23.7, 14.6, 2], [26.1, 40.1, 8], [27.2, 28.2, 2], [28.0, 24.8, 4], [32.3, 35.8, 4], [48.3, 16.9, 2], [305.8, 435.9, 20]], "BEB_cross_section_Å²": {"10 eV": 1.24, "12 eV": 3.66, "15 eV": 7.06, "20 eV": 13.4, "30 eV": 22.3, "50 eV": 29.5, "70 eV": 30.8, "100 eV": 29.5, "200 eV": 23.0, "500 eV": 13.3, "1000 eV": 8.0}, "its_peak": {"eV": 70, "Å²": 30.8}, "BEB_rate_coefficient_for_Maxwellian_electrons_m³_per_s": {"kT = 2 eV": {"value": 1.7e-15, "with_the_methods'_highest_and_lowest_ionisation_energies": [1.7e-15, 1.9e-15]}, "kT = 3 eV": {"value": 1e-14, "with_the_methods'_highest_and_lowest_ionisation_energies": [1e-14, 1.1e-14]}, "kT = 5 eV": {"value": 5.4e-14, "with_the_methods'_highest_and_lowest_ionisation_energies": [5.4e-14, 5.7e-14]}, "kT = 10 eV": {"value": 2.4e-13, "with_the_methods'_highest_and_lowest_ionisation_energies": [2.4e-13, 2.5e-13]}}, "on_G₀W₀'s_levels": {"G₀W₀_levels_[binding_eV,kinetic_eV,electrons,make-up]": [[8.5, 22.3, 4, "60% S 3p, 34% C 2p"], [8.7, 30.3, 2, "88% C 2p"], [8.8, 27.1, 2, "67% C 2p, 21% S 3p"], [9.1, 28.6, 2, "83% C 2p"], [9.3, 24.6, 2, "51% C 2p, 33% S 3p"], [12.4, 28.8, 2, "87% C 2p"], [12.5, 18.5, 2, "54% S 3p, 25% H 1s"], [13.1, 37.0, 8, "78% C 2p"], [13.3, 26.1, 2, "86% C 2p"], [13.7, 34.9, 8, "70% C 2p, 26% H 1s"], [17.5, 26.1, 4, "57% C 2p, 30% H 1s"], [18.0, 36.2, 8, "49% C 2p, 25% C 2s"], [20.3, 13.9, 2, "66% S 3s"], [22.4, 41.7, 8, "53% C 2s, 28% C 2p"], [24.3, 31.0, 2, "71% La 5p"], [25.2, 24.7, 4, "85% La 5p"], [27.0, 36.1, 2, "56% C 2s, 22% C 2p"], [27.5, 31.9, 2, "49% C 2s, 23% C 2p"], [43.7, 17.2, 2, "95% La 5s", "DFT's"], [279.8, 435.4, 20, "99% C 1s", "DFT's"]], "BEB_cross_section_Å²": {"10 eV": 1.52, "12 eV": 3.99, "15 eV": 8.43, "20 eV": 15.8, "30 eV": 26.0, "50 eV": 33.7, "70 eV": 34.7, "100 eV": 33.1, "200 eV": 25.5, "500 eV": 14.7, "1000 eV": 8.81}, "its_peak": {"eV": 67, "Å²": 34.8}, "BEB_rate_coefficient_for_Maxwellian_electrons_m³_per_s": {"kT = 2 eV": 1.9e-15, "kT = 3 eV": 1.2e-14, "kT = 5 eV": 6.3e-14, "kT = 10 eV": 2.8e-13}, "agreement": "Its first level, at 8.49 eV, is within 1% of ωB97M-V's vertical ionisation energy without its spin–orbit shift. Its peak is 13% above that on Hartree–Fock's levels, and its rate at kT = 3 eV is 16% above theirs."}, "in_ωB97M-V": {"dipole_moment_D": 3.81, "mean_polarisability_Å³": 25.6}, "atoms_in_ωB97X-D3(BJ)_Å": "La 0.000 0.000 0.000; C 2.356 1.408 0.482; C 1.584 1.563 1.656; C 0.455 2.364 1.338; C 0.540 2.716 -0.033; C 1.709 2.120 -0.565; H 3.290 0.850 0.402; H 1.817 1.136 2.633; H -0.319 2.689 2.037; H -0.163 3.350 -0.576; H 2.074 2.227 -1.589; C -2.724 0.451 0.153; C -2.592 -0.950 0.338; C -2.176 -1.517 -0.889; C -2.056 -0.467 -1.838; C -2.403 0.747 -1.196; H -3.058 1.170 0.904; H -2.784 -1.497 1.263; H -2.001 -2.578 -1.079; H -1.791 -0.583 -2.892; H -2.435 1.734 -1.661; S 1.088 -2.120 1.325; H 0.075 -2.934 0.979", "run_times": ["ωB97X-D3(BJ) relaxations of a neutral species, with its vibrations, and its single points in four functionals and with spin–orbit coupling, and its ions at that structure, its Hartree–Fock orbitals and its dipole in small fields, in PySCF (23 atoms): 1,819 s on 16 vCPUs (Intel Xeon).", "ωB97X-D3(BJ) single points of a neutral and its cation, with the neutral's Hartree–Fock orbitals and G0W0 levels, in PySCF (23 atoms): 388 s on 16 vCPUs (AMD EPYC)."]}